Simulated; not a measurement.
{"material": "amorphous SiO₂/largely crystalline HfO₂ with an oxide layer of 75% Ta and 25% Li", "family": "dipole layers between amorphous silica and largely crystalline hafnia", "design": {"dopant": "Li", "codopant": "Ta", "share": 75}, "added_cations_1e14_per_cm2": {"Li": 1.81, "Ta": 5.44}, "method": "Learned potentials made this structure. NEP89 quenched the two films, and PET-MAD relaxed them, and then, with every mass set to 25 u, melted the middle of the stack at 5000 K, held it at 3200 K for 4.5 ps, cooled it to 1400 K in 9 ps and then to 100 K, and relaxed it. r²SCAN at 500 eV (PAW, Γ point, dipole correction) then relaxed it for up to 12 steps, towards 0.12 eV/Å. Atoms tagged 0 stayed where the potentials put them, and those tagged 2 moved as one body. The undoped stacks' and crystalline oxides' values were calculated beforehand in the DFT code, with the same PAW files. A threshold shift is the vacuum step of a blank, which is the same stack with a layer of HfO₂, less this stack's.", "check_against_measurements": "This method missed its check: for six elements, differences between mean shifts were 0.32 V off, where 0.25 was allowed and predicting no change gives 0.44. That supports a large change's direction, and not its size. The other quantities are unchecked. No measured shift was compared for Li.", "limits": "There is no silicon channel, gate metal or fixed charge, and the layer was put at the interface by hand. The potentials have no explicit long-range electrostatics. PET-MAD's energies favour large dipoles more than r²SCAN's do, so it probably exaggerates differences between layers. The slab's free faces can set its gap. The melt's height is fixed by an assumed volume for each oxide, which the added thickness mostly repeats.", "note": "This is one small glass. Its step scatters from glass to glass by 0.6 to 1.2 V, depending on the layer, so only the mean of many is a prediction. A state's shares are as the DFT code divides it among the atoms, and another division would give other shares.", "zero_of_the_shifts": "The blank only adds HfO₂ to HfO₂, which should shift nothing, yet its vacuum step lies 0.26 ± 0.05 V from that of the stack with no layer, for an unknown cause. So the zero of these shifts is unsure by about that much, and those from the blank were mostly more negative than the measured ones.", "threshold_shift_of_all_cells_V": {"mean": -0.517, "standard_error": 0.08, "cells": 126, "mean_from_the_stack_with_no_layer": -0.257}, "r2SCAN": {"vacuum_step_hafnia_less_silica_eV": -0.566, "slab_gap_eV": 3.174, "highest_filled_state_shares": {"O": 0.93, "Si": 0.04, "Hf": 0.0, "Ta": 0.01, "Li": 0.02}, "lowest_empty_state_shares": {"O": 0.36, "Si": 0.0, "Hf": 0.09, "Ta": 0.55, "Li": 0.0}, "threshold_shift_V": -0.432, "largest_force_left_eV_per_angstrom": 0.108, "dopants": {"Li": {"effective_coordination_number": 1.56, "oxygen_bond_angstrom": 1.761, "share_of_its_oxygens_on_Si": 0.67, "share_of_its_oxygens_on_Hf": 0.0}, "Ta": {"effective_coordination_number": 5.16, "oxygen_bond_angstrom": 1.957, "share_of_its_oxygens_on_Si": 0.04, "share_of_its_oxygens_on_Hf": 0.86}}, "Si_O_Si_bridges": 45, "oxygens_on_one_Si": 6, "O_O_bonds": 0}, "structure_from_the_learned_potentials": {"cell_angstrom": [10.5, 10.5, 29.0], "elements": "O O Si Si Si Si O Si O O O Si O O O O O O O O Si Si Si Si O O O O O O O Si O O O O O O Si O Si O O O Si Si Si Si O O Si Si Si O O O Si O O O O O O Si Si Si O O O O O O Hf O O O Hf O Hf O O Hf Hf O Hf O O O O Hf O Hf Hf O O O O O O O O O O O O O O O O Hf O O Hf Hf O Hf O O O O Hf Hf Hf O Hf Hf Hf Hf O O O O O O Hf O O O O Hf Hf O O Hf O O Ta O O O O O O O Ta O Ta Ta O Ta Li O O O O Li Ta O", "tags": "010000111110011101010010010000100010011011011011111011111011000100110000112111222221222122211122112221212111111212222112121212211211222112112121111111111111111111111111", "positions_angstrom": [[1.488, 1.186, 6.914], [3.978, 1.472, 9.934], [5.208, 3.607, 6.258], [2.001, 6.512, 8.479], [0.108, 1.765, 7.608], [2.524, 10.424, 6.688], [0.479, 4.936, 11.578], [7.954, 0.684, 11.995], [3.638, 3.374, 11.695], [1.875, 1.429, 11.438], [7.264, 2.132, 11.784], [10.142, 4.735, 7.908], [2.964, 9.984, 8.207], [9.555, 8.116, 9.961], [4.71, 9.547, 10.17], [1.037, 0.552, 17.988], [0.076, 7.246, 5.114], [5.751, 8.201, 19.993], [6.92, 10.474, 6.127], [5.205, 9.166, 16.058], [5.449, 0.636, 6.46], [6.545, 5.991, 6.4], [4.483, 4.734, 11.624], [3.738, 6.014, 6.123], [5.057, 3.62, 7.874], [6.704, 3.801, 9.789], [7.717, 6.801, 5.644], [5.443, 2.107, 5.781], [2.614, 6.814, 5.29], [1.752, 9.341, 5.756], [1.751, 7.394, 9.853], [5.653, 4.68, 8.938], [9.348, 0.839, 7.099], [1.266, 7.563, 7.483], [6.966, 8.396, 10.645], [9.539, 5.99, 7.088], [3.376, 6.123, 7.708], [0.649, 9.884, 10.87], [0.451, 6.063, 12.769], [9.103, 8.836, 6.229], [0.482, 1.052, 10.696], [0.275, 1.234, 9.103], [10.342, 3.314, 7.128], [10.057, 2.366, 11.16], [7.113, 3.658, 11.364], [9.23, 7.217, 6.044], [2.859, 2.431, 10.625], [5.711, 9.165, 11.397], [4.592, 5.248, 10.039], [9.46, 4.315, 9.32], [9.86, 3.963, 10.888], [4.172, 0.146, 9.086], [3.232, 5.664, 14.069], [8.503, 4.393, 11.66], [0.555, 7.571, 12.121], [1.635, 5.828, 13.856], [0.546, 8.269, 10.647], [7.96, 9.428, 8.324], [2.109, 3.201, 9.496], [6.501, 10.365, 12.286], [6.523, 4.466, 5.832], [3.907, 4.44, 5.695], [3.986, 0.092, 5.941], [8.24, 9.099, 9.877], [1.427, 7.761, 5.866], [8.323, 10.082, 6.897], [5.966, 4.429, 12.197], [3.849, 5.855, 12.572], [5.176, 6.732, 5.933], [1.083, 5.178, 8.519], [6.45, 5.825, 8.05], [5.37, 0.556, 8.08], [7.541, 1.559, 19.748], [2.243, 5.449, 20.251], [7.483, 4.208, 22.063], [0.465, 10.326, 15.347], [7.368, 6.765, 19.624], [3.62, 2.869, 17.805], [7.484, 7.989, 23.442], [0.488, 6.742, 21.861], [3.984, 4.214, 22.073], [5.734, 5.324, 22.346], [3.982, 7.992, 23.448], [9.272, 5.679, 20.209], [5.734, 0.08, 22.355], [0.484, 4.213, 22.072], [9.233, 1.443, 23.835], [0.547, 3.033, 18.097], [2.232, 1.448, 23.842], [3.983, 2.744, 23.466], [5.734, 1.445, 23.832], [0.433, 6.993, 19.776], [9.32, 4.357, 18.411], [5.675, 2.754, 19.654], [2.234, 9.14, 23.879], [2.233, 3.892, 23.886], [4.001, 8.078, 18.102], [5.873, 2.503, 16.377], [9.23, 3.888, 23.884], [0.486, 9.467, 22.062], [3.976, 1.495, 21.879], [9.086, 7.528, 18.567], [2.232, 6.698, 23.826], [7.747, 2.728, 17.99], [7.482, 1.49, 21.877], [1.268, 8.436, 17.091], [9.582, 6.032, 13.613], [5.678, 5.651, 20.254], [7.047, 0.38, 15.006], [5.822, 3.898, 17.935], [9.188, 0.402, 20.202], [3.972, 6.743, 21.862], [8.575, 6.299, 15.228], [0.485, 7.99, 23.447], [5.736, 9.136, 23.874], [2.234, 0.086, 22.36], [7.484, 9.463, 22.056], [3.798, 5.243, 18.339], [0.276, 8.968, 19.284], [3.982, 9.467, 22.063], [2.264, 9.368, 18.602], [0.483, 2.743, 23.467], [3.985, 1.588, 19.713], [9.235, 6.693, 23.814], [0.394, 1.583, 19.748], [9.234, 5.324, 22.346], [2.233, 5.33, 22.351], [4.013, 6.75, 19.745], [5.708, 0.261, 20.194], [5.737, 3.89, 23.885], [6.74, 7.127, 14.833], [2.24, 0.311, 20.233], [5.732, 6.696, 23.813], [0.485, 1.495, 21.88], [7.483, 2.741, 23.463], [9.26, 2.87, 19.924], [2.33, 7.918, 20.005], [9.232, 9.133, 23.872], [1.867, 2.246, 15.687], [3.83, 2.52, 15.618], [9.235, 0.08, 22.356], [7.385, 5.096, 18.573], [7.482, 6.737, 21.859], [5.413, 10.001, 14.223], [9.299, 7.959, 15.917], [3.649, 4.219, 14.691], [5.404, 7.166, 16.097], [5.71, 5.389, 16.591], [0.696, 5.5, 18.338], [9.132, 0.138, 17.208], [2.254, 2.844, 20.011], [8.431, 0.069, 10.538], [4.24, 1.006, 14.437], [4.922, 8.662, 12.713], [7.633, 1.346, 16.448], [3.993, 0.089, 18.297], [2.195, 4.212, 18.689], [0.373, 1.328, 16.293], [9.08, 0.414, 13.028], [5.562, 9.363, 18.471], [2.734, 3.832, 8.045], [6.564, 7.768, 17.745], [9.043, 4.943, 16.508], [6.849, 0.284, 18.019], [3.825, 6.804, 15.074], [10.267, 9.812, 13.715], [9.975, 8.891, 17.402], [9.196, 2.182, 15.763]]}, "structure_after_r2SCAN": {"cell_angstrom": [10.5, 10.5, 29.0], "elements": "O O Si Si Si Si O Si O O O Si O O O O O O O O Si Si Si Si O O O O O O O Si O O O O O O Si O Si O O O Si Si Si Si O O Si Si Si O O O Si O O O O O O Si Si Si O O O O O O Hf O O O Hf O Hf O O Hf Hf O Hf O O O O Hf O Hf Hf O O O O O O O O O O O O O O O O Hf O O Hf Hf O Hf O O O O Hf Hf Hf O Hf Hf Hf Hf O O O O O O Hf O O O O Hf Hf O O Hf O O Ta O O O O O O O Ta O Ta Ta O Ta Li O O O O Li Ta O", "tags": "010000111110011101010010010000100010011011011011111011111011000100110000112111222221222122211122112221212111111212222112121212211211222112112121111111111111111111111111", "positions_angstrom": [[1.488, 1.186, 6.914], [4.006, 1.41, 10.016], [5.208, 3.607, 6.258], [2.001, 6.512, 8.479], [0.108, 1.765, 7.608], [2.524, 10.424, 6.688], [0.406, 5.014, 11.487], [7.82, 0.666, 11.974], [3.689, 3.356, 11.689], [1.865, 1.481, 11.448], [7.198, 2.159, 11.858], [10.142, 4.735, 7.908], [2.964, 9.984, 8.207], [9.558, 8.168, 9.951], [4.703, 9.459, 10.064], [0.748, 0.4, 17.698], [0.076, 7.246, 5.114], [5.465, 8.056, 19.738], [6.92, 10.474, 6.127], [5.05, 9.152, 15.905], [5.449, 0.636, 6.46], [6.545, 5.991, 6.4], [4.449, 4.763, 11.595], [3.738, 6.014, 6.123], [5.057, 3.62, 7.874], [6.67, 3.78, 9.808], [7.717, 6.801, 5.644], [5.443, 2.107, 5.781], [2.614, 6.814, 5.29], [1.752, 9.341, 5.756], [1.747, 7.424, 9.841], [5.653, 4.68, 8.938], [9.348, 0.839, 7.099], [1.266, 7.563, 7.483], [6.974, 8.366, 10.638], [9.539, 5.99, 7.088], [3.376, 6.123, 7.708], [0.623, 9.941, 10.873], [0.34, 6.129, 12.684], [9.103, 8.836, 6.229], [0.48, 1.107, 10.702], [0.273, 1.278, 9.112], [10.342, 3.314, 7.128], [10.04, 2.397, 11.175], [7.057, 3.671, 11.391], [9.23, 7.217, 6.044], [2.898, 2.425, 10.63], [5.666, 9.106, 11.316], [4.577, 5.264, 10.012], [9.425, 4.313, 9.299], [9.804, 3.983, 10.869], [4.172, 0.146, 9.086], [3.055, 5.668, 13.956], [8.454, 4.397, 11.65], [0.551, 7.649, 12.1], [1.457, 5.81, 13.8], [0.552, 8.323, 10.618], [7.96, 9.428, 8.324], [2.2, 3.186, 9.464], [6.337, 10.382, 12.165], [6.523, 4.466, 5.832], [3.907, 4.44, 5.695], [3.986, 0.092, 5.941], [8.219, 9.121, 9.876], [1.427, 7.761, 5.866], [8.323, 10.082, 6.897], [5.934, 4.514, 12.196], [3.685, 5.86, 12.463], [5.176, 6.732, 5.933], [1.083, 5.178, 8.519], [6.45, 5.825, 8.05], [5.37, 0.556, 8.08], [7.279, 1.456, 19.484], [1.938, 5.308, 19.985], [7.198, 4.058, 21.778], [0.297, 10.3, 15.102], [7.129, 6.703, 19.359], [3.323, 2.712, 17.606], [7.199, 7.839, 23.157], [0.203, 6.593, 21.576], [3.698, 4.064, 21.788], [5.449, 5.175, 22.061], [3.696, 7.842, 23.163], [9.016, 5.55, 19.928], [5.449, -0.069, 22.07], [0.198, 4.063, 21.787], [8.948, 1.293, 23.55], [0.244, 2.88, 17.835], [1.947, 1.298, 23.557], [3.698, 2.594, 23.181], [5.448, 1.295, 23.547], [0.168, 6.879, 19.5], [9.057, 4.251, 18.156], [5.403, 2.606, 19.418], [1.948, 8.99, 23.594], [1.948, 3.743, 23.6], [3.799, 7.948, 17.813], [5.603, 2.517, 16.183], [8.945, 3.739, 23.599], [0.201, 9.317, 21.777], [3.691, 1.345, 21.594], [8.853, 7.511, 18.409], [1.947, 6.548, 23.541], [7.484, 2.692, 17.765], [7.197, 1.341, 21.592], [1.0, 8.34, 16.837], [9.427, 6.16, 13.433], [5.405, 5.472, 19.928], [6.754, 0.441, 14.756], [5.57, 3.874, 17.793], [8.894, 0.246, 19.914], [3.686, 6.593, 21.577], [8.383, 6.305, 15.038], [0.2, 7.84, 23.162], [5.45, 8.986, 23.589], [1.948, -0.064, 22.075], [7.198, 9.313, 21.771], [3.479, 5.098, 18.089], [0.074, 8.9, 19.059], [3.696, 9.318, 21.777], [2.045, 9.233, 18.31], [0.198, 2.594, 23.182], [3.687, 1.473, 19.431], [8.949, 6.543, 23.529], [0.106, 1.418, 19.473], [8.948, 5.174, 22.061], [1.948, 5.18, 22.066], [3.764, 6.619, 19.458], [5.424, 0.102, 19.909], [5.451, 3.74, 23.6], [6.528, 7.008, 14.65], [1.982, 0.174, 19.938], [5.446, 6.546, 23.528], [0.2, 1.345, 21.595], [7.198, 2.592, 23.178], [8.993, 2.729, 19.678], [2.08, 7.764, 19.692], [8.947, 8.984, 23.587], [1.598, 2.274, 15.48], [3.577, 2.494, 15.438], [8.95, -0.07, 22.07], [7.161, 5.047, 18.303], [7.196, 6.587, 21.573], [5.158, 9.991, 14.069], [9.012, 7.973, 15.789], [3.473, 4.229, 14.567], [5.199, 7.132, 15.928], [5.381, 5.382, 16.482], [0.418, 5.378, 18.063], [8.877, 0.175, 16.943], [1.94, 2.705, 19.768], [8.319, 0.116, 10.496], [3.936, 0.954, 14.276], [4.843, 8.579, 12.592], [7.374, 1.369, 16.205], [3.738, -0.022, 18.009], [1.891, 4.074, 18.445], [0.111, 1.302, 16.025], [8.94, 0.303, 12.983], [5.333, 9.299, 18.227], [2.769, 3.873, 8.023], [6.4, 7.73, 17.529], [8.805, 4.902, 16.267], [6.601, 0.236, 17.755], [3.61, 6.856, 14.909], [10.186, 9.648, 13.495], [9.752, 8.926, 17.225], [8.931, 2.172, 15.482]]}, "run_times": ["melt and quench of 2 cells with the learned potential PET-MAD, 64 runs (168 atoms): 2,199 to 11,601 s each on 4 vCPUs (AMD EPYC, Intel Xeon).", "r²SCAN relaxation, 127 runs (168 atoms): 124 to 690 s each on 16 vCPUs (AMD EPYC, Intel Xeon).", "HSE06 single point, 4 runs (168 atoms): 436 to 1,161 s each on 16 vCPUs (AMD EPYC, Intel Xeon)."]}